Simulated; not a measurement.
{"formula": "Ca4YO(BO3)3", "space_group": "Cm", "property": "dielectric response", "method": {"name": "r²SCAN perturbation theory, at 0 K", "program": "dft", "known_error": "In our tests against measurements, in r²SCAN, electronic permittivities of main-group and closed-shell compounds were typically 4% too high (65 crystals), and static ones under 20 were 4% off (85, mostly measured at room temperature)."}, "notes": ["The indices and the reflectance, at normal incidence, hold well below the gap and above the vibrations, and the polarisability is by Clausius and Mossotti's relation. A single permittivity is a mean over directions, and the single index and the reflectance follow from the mean electronic permittivity. The principal indices are listed lowest first, and the birefringence is their spread.", "Tensors have x along a and y in the plane of a and b, and a Born tensor is that of the atom at its site's listed position, with a row for each direction of the field. An element's sites are numbered in the structure's order.", "The listed frequencies are harmonic, at Γ and transverse, with each degenerate set given once. Stability away from Γ wasn't calculated.", "The static permittivity is for a cell that keeps its shape, so it leaves out any part from a piezoelectric strain.", "The remaining notes are on the crystal's structure and ground state.", "The gap in r²SCAN is typically 20 to 30% too narrow, by our tests."], "values": {"static_permittivity": 10.2, "electronic_permittivity": 3.02, "ionic_permittivity": 7.14, "refractive_index": 1.74, "principal_refractive_indices": [1.716, 1.745, 1.753], "birefringence": 0.037, "reflectance_below_the_gap": 0.073, "electronic_polarisability_Å3_per_formula_unit": 21.4, "static_permittivity_tensor": [[8.97, 0, 0.95], [0, 11.4, 0], [0.95, 0, 10.1]], "electronic_permittivity_tensor": [[3.05, 0, 0.05], [0, 3.05, 0], [0.05, 0, 2.97]], "born_charges_e": [{"site": "Ca1", "mean": 2.42, "tensor": [[2.51, -0.12, 0.04], [-0.09, 2.35, -0.01], [0.05, -0.04, 2.42]]}, {"site": "Ca2", "mean": 2.38, "tensor": [[2.38, -0.11, 0.03], [-0.1, 2.41, -0.07], [0.02, -0.05, 2.34]]}, {"site": "Y", "mean": 3.66, "tensor": [[3.25, 0, -0.27], [0, 3.53, 0], [-0.23, 0, 4.21]]}, {"site": "B1", "mean": 2.09, "tensor": [[2.87, 0, 0.59], [0, 2.84, 0], [0.52, 0, 0.56]]}, {"site": "B2", "mean": 1.94, "tensor": [[2.32, -0.38, 0.54], [-0.41, 2.21, 0.77], [0.55, 0.76, 1.3]]}, {"site": "O1", "mean": -2.3, "tensor": [[-2.31, 0, 0.1], [0, -1.9, 0], [0.08, 0, -2.7]]}, {"site": "O2", "mean": -2.02, "tensor": [[-2.85, 0, -0.24], [0, -1.45, 0], [-0.21, 0, -1.76]]}, {"site": "O3", "mean": -1.85, "tensor": [[-2.06, -0.23, -0.45], [-0.22, -1.72, -0.13], [-0.43, -0.13, -1.79]]}, {"site": "O4", "mean": -1.88, "tensor": [[-1.96, 0.41, -0.14], [0.4, -2.31, 0.11], [-0.14, 0.08, -1.36]]}, {"site": "O5", "mean": -1.86, "tensor": [[-1.64, 0.01, -0.11], [0.01, -2.29, -0.47], [-0.1, -0.49, -1.65]]}, {"site": "O6", "mean": -1.87, "tensor": [[-2.04, 0.31, 0], [0.29, -2.15, -0.18], [-0.03, -0.11, -1.42]]}], "infrared_active_frequencies_cm-1": [61, 105, 106, 121, 133, 139, 144, 170, 175, 176, 200, 213, 239, 245, 247, 252, 255, 263, 271, 283, 296, 301, 302, 305, 305, 310, 311, 321, 328, 338, 373, 380, 461, 590, 597, 602, 609, 623, 631, 738, 745, 747, 937, 940, 951, 1231, 1259, 1272, 1293, 1316, 1356], "permittivity_that_each_adds": [0.1, 0.58, 0.02, 0.02, 0.06, 0.55, 0.12, 0.1, 0.42, 0.32, 0.14, 0.26, 0.27, 0.44, 0.0, 0.0, 0.72, 0.06, 0.03, 0.3, 0.17, 0.02, 0.3, 0.07, 0.04, 0.14, 0.02, 0.76, 0.25, 0.07, 0.24, 0.03, 0.09, 0.01, 0.0, 0.0, 0.01, 0.0, 0.0, 0.02, 0.0, 0.04, 0.0, 0.0, 0.0, 0.1, 0.15, 0.09, 0.0, 0.0, 0.0], "other_optical_frequencies_cm-1": [], "highest_polar_longitudinal_frequency_cm-1": 1364}, "measured": ["Measured on YCa4O(BO3)3 (Cm): refractive index 1.6844 (single crystal, at 1061 nm, least principal value, Nd-doped).", "Measured on YCa4O(BO3)3 (Cm): refractive index 1.7152 (single crystal, at 1061 nm, middle principal value, Nd-doped).", "Measured: size of the birefringence 0.041 (single crystal, at 1064 nm).", "Measured: size of the birefringence 0.043 (single crystal, at 532 nm).", "Measured: static permittivity 12 (single crystal, 298 K, 22 component)."], "structure": {"cell": {"a": 8.056, "b": 15.989, "c": 3.524, "beta": 101.22}, "sites": [["Ca", "4b", 0, 0.1121, 0], ["Ca", "4b", 0.1206, 0.317, 0.326], ["Y", "2a", 0.3615, 0, 0.6756], ["B", "2a", 0.7316, 0, 0.3722], ["B", "4b", 0.3081, 0.194, 0.7538], ["O", "2a", 0.1898, 0, 0.0958], ["O", "2a", 0.557, 0, 0.2762], ["O", "4b", 0.1494, 0.1729, 0.5569], ["O", "4b", 0.3179, 0.4254, 0.4201], ["O", "4b", 0.3297, 0.2684, 0.9514], ["O", "4b", 0.4442, 0.1411, 0.7492]], "relaxed_in": "r²SCAN", "starting_structure": "a calculated one from the Materials Project"}, "ground_state": {"method": "r²SCAN", "program": "dft", "energy_above_hull_meV_per_atom": 2, "magnetic_order": "none"}, "notes_on_the_results": {"notes": ["Of the 7.14 that the ions add to the mean permittivity, 0.76 comes from the vibration at 321 cm⁻¹ (kinetic energy 58% O and 33% Ca), 0.72 from that at 255 cm⁻¹ (68% O, 15% Ca and 12% B) and 0.58 from that at 105 cm⁻¹ (44% O, 34% Ca and 19% Y). The lowest vibration that adds 0.1 or more is at 61 cm⁻¹ (53% O, 30% Ca and 17% Y), and adds 0.10. The polar vibrations' mean frequency, weighted by what each adds and taken over inverse squares, is 186 cm⁻¹.", "The lowest optical vibration's kinetic energy is 53% O, 30% Ca and 17% Y, and the highest one's 70% B and 29% O."]}, "run_times": {"this_property": ["r²SCAN DFPT Γ-point phonons, permittivity and Born charges with their ground state (18 atoms, 48 k-points, further k-points of its own for the field's response): 55 s on 16 vCPUs (AMD EPYC)."]}}